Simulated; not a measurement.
{"formula": "NbNi9Cu2", "space_group": "P4/mmm", "property": "Bader charges", "method": {"name": "r²SCAN, with Bader's analysis of the density", "program": "our DFT code", "known_error": "In our tests on over 100 crystals, our DFT code's and VASP's mean charges of an element differed by 0.01 e in the median, and by about 0.3 e at most, in perchlorates, where our DFT code's match a calculation with all the electrons."}, "notes": ["Sites are numbered by element in the order of the structure's list, and are given only where an element's atoms differ by 0.05 e or more.", "A Bader charge is not an oxidation state: in a salt it's usually smaller, and in an alloy it also counts how the atoms share the space.", "Our own script averages the atoms' charges, and gives any maximum of the density on a bond between two like atoms of a non-metal or metalloid to those atoms.", "Electrons between the atoms, as in an electride, count as an atom's unless the density has a maximum there.", "The remaining notes are on the crystal's structure and ground state.", "r²SCAN can give a metal moments that are too large, or that the real one lacks, and can choose the wrong order."], "caution": "The crystal's structure or ground state is in some doubt; see the notes after the results.", "values": {"mean_charges_e": {"Nb": 1.29, "Ni": -0.15, "Cu": 0.04}, "charges_of_unlike_sites_e": {"Ni1": -0.41, "Ni2": -0.01, "Ni3": -0.02, "Ni4": -0.22}, "mean_basin_volumes_Å3": {"Nb": 11.9, "Ni": 11.2, "Cu": 10.7}}, "structure": {"cell": {"a": 3.569, "c": 10.515}, "sites": [["Nb", "1a", 0, 0, 0], ["Ni", "1c", 0.5, 0.5, 0], ["Ni", "2e", 0, 0.5, 0.5], ["Ni", "2h", 0.5, 0.5, 0.3371], ["Ni", "4i", 0, 0.5, 0.1738], ["Cu", "2g", 0, 0, 0.3391]], "relaxed_in": "r²SCAN", "starting_structure": "a calculated one from the Alexandria database"}, "ground_state": {"method": "r²SCAN", "program": "our DFT code", "energy_above_hull_meV_per_atom": 40, "magnetic_order": "ferromagnetic", "kind_of_order_is_decided_in_this_method": false}, "notes_on_the_results": {"notes": ["The remaining notes are on the crystal's structure and ground state.", "The magnetic order is undecided, since the lowest states are too close to rank with confidence."]}, "run_times": {"this_property": ["Our DFT code, r²SCAN single point with Bader charges (12 atoms, 784 k-points, spin-polarised): 84 s on 16 vCPUs (Intel Xeon)."]}}